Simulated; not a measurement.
{"material": "amorphous Ga₀.₅Ta₀.₅O₁.₄₅N₀.₃₆ on GaN", "family": "amorphous insulators on GaN and silicon carbide", "design": {"channel": "GaN", "host": "Ga", "guest": "Ta", "share": 0.5, "nitrogen": 0.2}, "what": "one cell of amorphous Ga₀.₅Ta₀.₅O₁.₄₅N₀.₃₆", "formula": "Ga19Ta19N14O55", "method": "Quenched from the melt with the learned potential PET-MAD, which also gave the vibrations, and relaxed with its cell in r²SCAN (our DFT code). The gap with vibrations is from one snapshot, so its difference from the gap at rest is noisy. A gap is at Γ. It passes over one filled level for every 20 anions, and up to as many empty ones that are spread over fewer than ten atoms. The optical permittivity is from r²SCAN in VASP.", "check_against_measurements": {"summary": "Barriers for holes were compared with 18 photoemission values from three groups, mostly of simple oxides on GaN. A change of insulator within one group's values was 0.63 eV off, against 1.03 eV for predicting no change, but among the metal oxides alone it was hardly better than predicting no change. Barriers for electrons failed the same check (1.6 eV off, no better than no change), and oxynitrides, the interface's own dipole and the other properties are unchecked.", "properties": {"barrier for holes": {"bar": "missed, with an error in a change of 0.63 eV, where 0.5 was allowed and predicting no change gives 1.03", "least_change_taken_as_resolved": "0.65 eV"}}, "failed": {"barrier for electrons": "an error in a change of 1.63 eV, against a bar of 0.50 and 1.60 for predicting no change"}}, "known_limit": "Against 12 measured cases on GaN and SiC, ten of this method's conduction edges were within about 0.8 eV, as often high as low. MgO's was about 3 eV too low, and that of an oxide of Al and Ti 1.5 eV too high. So a change in the barrier for electrons between insulators was no better than predicting none.", "caveats": ["By our own rule, a cell is partly crystallised if its cations' strongest Bragg peak is over half a perfect crystal's. Glassy ones have 0.15 to 0.4 of it, and some lie between.", "The hybrid's gaps of these glasses can miss those of real films by about 2 eV either way. Silica's is 9.9 eV against a measured 8.9 (Afanas'ev and Stesmans, 2000), and MgO's barriers on GaN are 2.3 eV for holes and 0.1 for electrons, against a measured 1.2 and 2.8 (Supardan and colleagues, 2019)."], "quench_ps": 14.1, "partly_crystallised": false, "density_g_cm3": 6.642, "optical_permittivity_zz": 4.168, "gap_ev": {"r2scan": 3.016, "hse06": 3.896, "dielectric_dependent_pbe0": 4.57, "dielectric_dependent_pbe0_with_vibrations": 4.31}, "cations": {"Ga": {"anions_around": 4.263, "median_bond_angstrom": 1.909}, "Ta": {"anions_around": 5.737, "median_bond_angstrom": 1.99}}, "largest_force_left_ev_angstrom": 0.038, "structure_from_learned_potential": {"lattice_angstrom": [[11.367, 0.0, 0.0], [0.0, 11.367, 0.0], [0.0, 0.0, 11.367]], "sites_fractional": [["O", 0.4912, 0.1649, 0.6138], ["O", 0.8038, 0.4169, 0.9479], ["O", 0.2761, 0.9116, 0.9254], ["O", 0.8679, 0.8498, 0.6314], ["N", 0.7606, 0.2688, 0.2905], ["O", 0.2283, 0.1319, 0.3329], ["Ta", 0.299, 0.5208, 0.431], ["Ta", 0.0713, 0.6493, 0.9394], ["Ta", 0.6761, 0.4635, 0.8541], ["O", 0.9355, 0.9819, 0.385], ["Ga", 0.2966, 0.8144, 0.799], ["O", 0.178, 0.9406, 0.4623], ["N", 0.8363, 0.0422, 0.1385], ["Ta", 0.7514, 0.9712, 0.7843], ["Ta", 0.1902, 0.9306, 0.0614], ["O", 0.7005, 0.9656, 0.4592], ["Ga", 0.5772, 0.9962, 0.3583], ["O", 0.5844, 0.3844, 0.1822], ["O", 0.9259, 0.954, 0.8391], ["O", 0.5244, 0.727, 0.3256], ["Ga", 0.4742, 0.8243, 0.2054], ["Ga", 0.3715, 0.0908, 0.2711], ["Ga", 0.9493, 0.1957, 0.6816], ["O", 0.8821, 0.7682, 0.2035], ["N", 0.7253, 0.5353, 0.7031], ["N", 0.4021, 0.1491, 0.8532], ["Ga", 0.9169, 0.9282, 0.2171], ["O", 0.499, 0.4742, 0.8663], ["O", 0.2748, 0.6726, 0.3676], ["N", 0.1875, 0.471, 0.2984], ["Ga", 0.6487, 0.1909, 0.6712], ["O", 0.3529, 0.3454, 0.4799], ["O", 0.3196, 0.051, 0.1151], ["O", 0.5357, 0.7294, 0.0854], ["Ta", 0.9548, 0.4119, 0.0531], ["N", 0.7532, 0.0647, 0.9222], ["Ga", 0.4886, 0.2534, 0.4804], ["N", 0.6956, 0.8095, 0.7971], ["O", 0.0855, 0.8062, 0.9966], ["Ga", 0.747, 0.4334, 0.2628], ["N", 0.57, 0.1292, 0.1019], ["O", 0.191, 0.4846, 0.5521], ["O", 0.6217, 0.307, 0.7934], ["Ta", 0.5749, 0.6228, 0.4322], ["Ta", 0.424, 0.4045, 0.1433], ["Ga", 0.4412, 0.3093, 0.8395], ["Ga", 0.8788, 0.1881, 0.2177], ["O", 0.2228, 0.6522, 0.8646], ["O", 0.6267, 0.9188, 0.2202], ["O", 0.9637, 0.1929, 0.8418], ["Ta", 0.0129, 0.4844, 0.362], ["O", 0.032, 0.1556, 0.2584], ["Ga", 0.4301, 0.1269, 0.009], ["Ta", 0.8469, 0.9812, 0.5287], ["O", 0.676, 0.6154, 0.9455], ["O", 0.0652, 0.4772, 0.9471], ["O", 0.1448, 0.8568, 0.7131], ["O", 0.9058, 0.2455, 0.057], ["N", 0.5131, 0.1567, 0.3467], ["O", 0.9107, 0.6048, 0.0317], ["O", 0.099, 0.3322, 0.1189], ["O", 0.3161, 0.3652, 0.7434], ["Ta", 0.279, 0.6251, 0.1972], ["Ga", 0.3797, 0.5898, 0.908], ["O", 0.4474, 0.5699, 0.5177], ["O", 0.3108, 0.7883, 0.1528], ["O", 0.249, 0.1503, 0.6011], ["O", 0.076, 0.2946, 0.6575], ["Ta", 0.2273, 0.3245, 0.6158], ["O", 0.42, 0.3078, 0.0088], ["Ga", 0.4396, 0.0577, 0.7288], ["Ta", 0.7634, 0.4269, 0.5704], ["O", 0.68, 0.4905, 0.4118], ["O", 0.3304, 0.2911, 0.2219], ["Ta", 0.5713, 0.7766, 0.9278], ["O", 0.3397, 0.9376, 0.6819], ["N", 0.7991, 0.0981, 0.6469], ["O", 0.8407, 0.3201, 0.658], ["O", 0.5437, 0.9358, 0.9662], ["Ta", 0.6733, 0.0019, 0.0725], ["O", 0.9782, 0.6878, 0.8099], ["N", 0.4381, 0.7285, 0.8361], ["Ga", 0.9908, 0.8362, 0.7528], ["O", 0.6372, 0.3114, 0.5445], ["Ta", 0.1599, 0.2859, 0.2644], ["O", 0.709, 0.5843, 0.2032], ["O", 0.8977, 0.4773, 0.488], ["O", 0.077, 0.043, 0.0171], ["O", 0.0207, 0.0493, 0.6114], ["O", 0.4251, 0.9403, 0.3181], ["Ta", 0.9225, 0.0957, 0.9619], ["Ga", 0.0438, 0.7383, 0.2447], ["Ta", 0.7753, 0.6789, 0.0901], ["Ga", 0.7181, 0.7005, 0.6837], ["O", 0.6023, 0.0282, 0.7337], ["Ga", 0.6157, 0.2242, 0.2288], ["N", 0.351, 0.5409, 0.0643], ["O", 0.6635, 0.7133, 0.5344], ["O", 0.0274, 0.6494, 0.3743], ["O", 0.123, 0.6381, 0.1359], ["O", 0.4105, 0.5146, 0.2855], ["O", 0.7384, 0.8298, 0.0307], ["Ga", 0.1045, 0.0196, 0.3355], ["O", 0.0696, 0.3228, 0.4032], ["Ta", 0.1853, 0.9975, 0.6092], ["N", 0.9214, 0.4554, 0.2209], ["N", 0.0866, 0.8989, 0.2193]]}, "structure_after_r2scan": {"lattice_angstrom": [[11.138, 0.157, -0.474], [0.157, 11.51, -0.17], [-0.474, -0.17, 11.411]], "sites_fractional": [["O", 0.4897, 0.1614, 0.5992], ["O", 0.7972, 0.4144, 0.9472], ["O", 0.2687, 0.9221, 0.9214], ["O", 0.8713, 0.8612, 0.6406], ["N", 0.7649, 0.2701, 0.2958], ["O", 0.244, 0.128, 0.3342], ["Ta", 0.2916, 0.5173, 0.4312], ["Ta", 0.0686, 0.6375, 0.9537], ["Ta", 0.6677, 0.4639, 0.8462], ["O", 0.9371, 0.9813, 0.3888], ["Ga", 0.3041, 0.8308, 0.7962], ["O", 0.1797, 0.9409, 0.4666], ["N", 0.8438, 0.0402, 0.1377], ["Ta", 0.7549, 0.9628, 0.7745], ["Ta", 0.1931, 0.9231, 0.0593], ["O", 0.706, 0.9663, 0.4665], ["Ga", 0.5911, 0.0065, 0.3543], ["O", 0.5799, 0.3831, 0.1764], ["O", 0.9324, 0.955, 0.8469], ["O", 0.483, 0.714, 0.2896], ["Ga", 0.4994, 0.8386, 0.1903], ["Ga", 0.3794, 0.0928, 0.2599], ["Ga", 0.9416, 0.2015, 0.7009], ["O", 0.8868, 0.7668, 0.217], ["N", 0.7018, 0.5347, 0.6933], ["N", 0.3984, 0.1545, 0.8426], ["Ga", 0.9213, 0.9233, 0.2233], ["O", 0.491, 0.4714, 0.8702], ["O", 0.2581, 0.6713, 0.3587], ["N", 0.1776, 0.4576, 0.3075], ["Ga", 0.6497, 0.1932, 0.6676], ["O", 0.3489, 0.3518, 0.4737], ["O", 0.3253, 0.056, 0.1054], ["O", 0.5713, 0.7339, 0.0829], ["Ta", 0.948, 0.4075, 0.0632], ["N", 0.7522, 0.0578, 0.9164], ["Ga", 0.4837, 0.2543, 0.4717], ["N", 0.6856, 0.8063, 0.7805], ["O", 0.0898, 0.8056, 0.9925], ["Ga", 0.7488, 0.433, 0.2672], ["N", 0.5737, 0.133, 0.0907], ["O", 0.1778, 0.4949, 0.5431], ["O", 0.6096, 0.3084, 0.7853], ["Ta", 0.5611, 0.6128, 0.4024], ["Ta", 0.4142, 0.4016, 0.1415], ["Ga", 0.4302, 0.3126, 0.8321], ["Ga", 0.8779, 0.1863, 0.2207], ["O", 0.2111, 0.6211, 0.8826], ["O", 0.6435, 0.9277, 0.2162], ["O", 0.9694, 0.1942, 0.8593], ["Ta", 0.0169, 0.4824, 0.3818], ["O", 0.0358, 0.1579, 0.2715], ["Ga", 0.419, 0.1336, 0.0004], ["Ta", 0.8609, 0.9858, 0.5344], ["O", 0.673, 0.6151, 0.9338], ["O", 0.0542, 0.4701, 0.9628], ["O", 0.1471, 0.8557, 0.7119], ["O", 0.8918, 0.2446, 0.0638], ["N", 0.5206, 0.1617, 0.3386], ["O", 0.9019, 0.5994, 0.0499], ["O", 0.0958, 0.3207, 0.1245], ["O", 0.3116, 0.3638, 0.7188], ["Ta", 0.3167, 0.6539, 0.2014], ["Ga", 0.3761, 0.5887, 0.9135], ["O", 0.45, 0.5827, 0.5073], ["O", 0.3293, 0.805, 0.134], ["O", 0.2405, 0.1514, 0.5943], ["O", 0.0664, 0.2943, 0.6679], ["Ta", 0.2009, 0.3223, 0.5967], ["O", 0.3943, 0.3111, 0.0033], ["Ga", 0.4429, 0.0688, 0.7188], ["Ta", 0.7573, 0.4247, 0.5707], ["O", 0.6661, 0.4783, 0.4086], ["O", 0.3293, 0.2907, 0.2236], ["Ta", 0.5811, 0.7725, 0.9156], ["O", 0.3462, 0.9409, 0.6844], ["N", 0.8004, 0.1028, 0.6532], ["O", 0.8342, 0.3309, 0.6789], ["O", 0.5425, 0.9286, 0.959], ["Ta", 0.6776, 0.0048, 0.0591], ["O", 0.9725, 0.6866, 0.8202], ["N", 0.428, 0.7234, 0.8406], ["Ga", 0.0014, 0.8311, 0.7701], ["O", 0.6361, 0.3068, 0.5409], ["Ta", 0.1637, 0.2829, 0.2744], ["O", 0.7081, 0.5902, 0.2216], ["O", 0.8943, 0.4654, 0.4934], ["O", 0.0779, 0.0442, 0.0365], ["O", 0.0209, 0.0525, 0.6193], ["O", 0.441, 0.9438, 0.308], ["Ta", 0.9229, 0.0965, 0.9698], ["Ga", 0.0705, 0.7347, 0.2651], ["Ta", 0.7709, 0.6854, 0.1072], ["Ga", 0.6904, 0.6943, 0.6653], ["O", 0.6036, 0.0257, 0.7253], ["Ga", 0.6172, 0.2254, 0.2259], ["N", 0.3663, 0.551, 0.0738], ["O", 0.6563, 0.7068, 0.5067], ["O", 0.0243, 0.6432, 0.3803], ["O", 0.1452, 0.6493, 0.1423], ["O", 0.4121, 0.5112, 0.2945], ["O", 0.7527, 0.8283, 0.0233], ["Ga", 0.1173, 0.0212, 0.3339], ["O", 0.0936, 0.3123, 0.4308], ["Ta", 0.1863, 0.0007, 0.6126], ["N", 0.9237, 0.445, 0.2336], ["N", 0.0961, 0.8936, 0.2243]]}, "run_times": ["r²SCAN and HSE06 on the channel's crystal in our DFT code (4 atoms): 11 s on 16 vCPUs (Intel Xeon).", "melt, quench and vibrations of the glass with PET-MAD, 6 runs (107 atoms): 861 to 2,246 s each on 4 vCPUs (AMD EPYC, Intel Xeon).", "r²SCAN relaxation of the glass in our DFT code, 6 runs (107 atoms): 145 to 1,886 s each on 16 vCPUs (AMD EPYC).", "levels of the glass in our DFT code, once with HSE06 and twice with dielectric-dependent PBE0, 6 runs (107 atoms): 310 to 446 s each on 16 vCPUs (AMD EPYC, Intel Xeon).", "melt and quench of the insulator on the channel with PET-MAD, 10 runs (289 atoms): 1,033 to 3,364 s each on 16 vCPUs (AMD EPYC).", "r²SCAN relaxation of the stack in our DFT code, 10 runs (379 atoms): 379 to 850 s each on 16 vCPUs (AMD EPYC, Intel Xeon)."]}